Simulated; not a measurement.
{"formula": "PtSb", "space_group": "P6_3/mmc", "property": "Raman spectrum", "method": {"name": "harmonic modes at Γ, from force constants by perturbation theory in r²SCAN", "program": "The DFT code, with our own scripts for the modes and their symmetries", "known_error": "In our tests on 8 metals, half of 23 measured Raman lines were met within 2.1%, but three were 13 to 15% off."}, "notes": ["The lines' areas aren't calculated.", "The k-points can move a metal's low modes far: in our tests a denser mesh raised one by half in one metal, and made a large imaginary one real in another.", "The values leave out spin–orbit coupling."], "caution": "Some of these results are doubtful; see the notes after them.", "structure": {"cell": {"a": 4.179, "c": 5.528}, "sites": [["Pt", "2a", 0, 0, 0], ["Sb", "2c", "1/3", "2/3", 0.25]], "relaxed_in": "r²SCAN", "starting_structure": "a measured one from the Crystallography Open Database"}, "values": {"lines_allowed_by_symmetry": 1, "strongest_line_cm-1": 131, "strongest_line_percent_of_area": null, "strongest_line_efficiency_1e-9_per_cm_per_sr": null, "total_efficiency_1e-9_per_cm_per_sr": null, "lines": [{"frequency_cm-1": 131, "symmetry": "E2g", "kinetic_energy_and_motion": "Sb 100%"}], "optical_modes_by_where_symmetry_allows_them": {"Raman": "E2g", "infrared": "A2u + E1u", "neither Raman nor infrared": "B1g + B2u + E2u"}}, "ground_state": {"method": "r²SCAN", "program": "dft", "energy_above_hull_meV_per_atom": 12, "magnetic_order": "none"}, "notes_on_the_results": {"notes": ["In r²SCAN the crystal has no gap, so any laser would be in resonance.", "A separate calculation of its harmonic spectrum, by frozen waves, found no imaginary mode at its own wavevectors."]}, "run_times": {"this_property": ["r²SCAN DFPT Γ-point phonons with their ground state (4 atoms, 3,072 k-points): 4.5 min on 16 vCPUs (Intel Xeon)."]}}